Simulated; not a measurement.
{"formula": "Fe5Rh2Pt", "space_group": "I4/mmm", "property": "magnetocrystalline anisotropy and orbital moments", "method": {"name": "r²SCAN with spin–orbit coupling, in the projected form, by second variation, summed by tetrahedra, without the spins' canting", "program": "dft", "known_error": "On 20 ferromagnetic metals in our tests, given their measured structures and orders, it had the measured easy direction for 16 and the anisotropy constant within a factor of two for 10, but another order can reverse its sign. r²SCAN has no unique form for spins that can tilt. On 60 random magnets with small cells, in the DFT code but with smearing, older PAW data and coarser k-meshes, the spin–orbit part in its multicollinear form, which we trust less, differed from the projected form's by a median of 21%, and had the other sign for 6."}, "notes": ["These values belong to the calculated collinear order, which may well not be the real one, and another order would have others.", "With so heavy an element, second variation can be a third off a self-consistent result.", "The anisotropy is for 0 K, and includes the dipolar energy. We haven't tested the orbital moments against measurements.", "An element's sites are numbered as they come in the structure.", "The remaining notes are on the crystal's structure and ground state.", "r²SCAN puts the magnetic metals Cr, Fe and Co too low in energy beside many of their compounds, so one that has been made can seem unstable, most of all where that element is among its competing phases.", "The magnetic orders were compared without spin–orbit coupling, which is strong on Rh, and can change which is lowest.", "r²SCAN can give a metal moments that are too large, or that the real one lacks, and can choose the wrong order."], "caution": "The crystal's structure or ground state is in some doubt; see the notes after the results.", "structure": {"cell": {"a": 4.215, "c": 11.907}, "sites": [["Fe", "2a", 0, 0, 0], ["Fe", "8g", 0, 0.5, 0.1243], ["Rh", "4e", 0, 0, 0.2501], ["Pt", "2b", 0, 0, 0.5]], "relaxed_in": "r²SCAN", "starting_structure": "a calculated one from the Alexandria database"}, "values": {"anisotropy_constant_MJ_per_m3": -1.64, "anisotropy_energy_meV_per_magnetic_atom": -0.22, "easy_plane_at_right_angles_to": "c", "direction_is_clear_of_the_k_point_error": true, "field_that_turns_it_out_of_the_plane_T": 2.0, "spin_magnetisation_T": 2.02, "orbital_moments_μB": {"spins along c": {"Fe1": 0.046, "Fe2": 0.065, "Rh": 0.064, "Pt": 0.128}, "spins along a": {"Fe1": 0.046, "Fe2": 0.071, "Rh": 0.063, "Pt": 0.134}}}, "ground_state": {"method": "r²SCAN", "program": "dft", "energy_above_hull_meV_per_atom": 32, "magnetic_order": "ferromagnetic"}, "notes_on_the_results": {"notes": ["Spin–orbit coupling is added to the collinear state by second variation. In r²SCAN the spin moments within atomic spheres are Fe1 2.88, Fe2 3.31, Rh 1.10, Pt 0.59 μB. The magnetic atoms are taken to be those of Fe1 and Fe2.", "The spins lie in the plane at right angles to c. Along c they cost 0.216 meV per magnetic atom more, so K = −1.64 MJ/m³, to within about 0.17 from the k-points and how they are summed.", "In meV per magnetic atom, the energy along a less that along c is made of −0.171 from spin–orbit coupling in second variation with smearing, −0.046 from removing the smearing and +0.000 from the dipolar fields between the atoms (without a sample's shape). Half the change in each element's spin–orbit energy is Fe −0.050, Rh −0.059, Pt −0.048. That splits what two elements cause together equally between them, and would add up to the first part if second order were exact.", "Orbital moments are means over a site's atoms, projected on orthogonalised (Löwdin) atomic orbitals, in second variation, and positive where parallel to the atom's spin.", "As a magnet it has no easy axis, and so no magnetic hardness.", "The dipolar part is summed over the spin density of the run without spin–orbit coupling. It leaves out each atom's field on itself, taking an atom to be all the points that lie nearest to it.", "In its projected form, r²SCAN sees the spin density only along the direction that is being tested, so a tilt of the spins away from that direction has no exchange field. Symmetry lets the spins cant when they lie along some of these directions. The projected form leaves out the energy of that canting, which can exceed the whole anisotropy, and reverse its sign.", "The finest k-mesh has 13,824 points. The directions' energies are summed on it by tetrahedra, which have no smearing but converge more slowly with the k-mesh. The density, the spin and orbital moments and the elements' shares have a Gaussian smearing of 0.1 eV. The PAW data and the cutoff, of 627 eV, are the defaults of the DFT code.", "The remaining notes are on the crystal's structure and ground state.", "The crystal's relaxation moved far from the starting structure."]}, "run_times": {"this_property": ["r²SCAN single point (8 atoms, 512 k-points, spin-polarised): 34 s on 4 vCPUs (Intel Xeon).", "NumPy and SciPy, dipolar sum over the spin density: 5 s on 4 vCPUs (Intel Xeon).", "r²SCAN single point with force-theorem magnetic anisotropy, continued from the converged state, 3 runs (8 atoms, 512 k-points, spin-polarised): from 92 s to 13 min (13,824-point k-mesh for the non-self-consistent bands) on 4 vCPUs (Intel Xeon), summing to 20 min.", "Together these used 82 vCPU-minutes."]}}